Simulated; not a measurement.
{"formula": "Ti2VIr", "space_group": "Fm-3m", "property": "magnetocrystalline anisotropy and orbital moments", "method": {"name": "r²SCAN with spin–orbit coupling, by second variation with a local stand-in for r²SCAN's exchange–correlation kernel in the spins' response", "program": "dft", "known_error": "We haven't tested its orbital moments against measurements."}, "notes": ["Orbital moments are means over a site's atoms, within atomic spheres, in second variation, and positive where parallel to the atom's spin.", "The finest k-mesh has 729 points, with 46 empty bands and a smearing of 0.1 eV.", "The remaining notes are on the crystal's structure and ground state.", "r²SCAN can give a metal moments that are too large, or that the real one lacks, and can choose the wrong order."], "values": {"anisotropy_constant_MJ_per_m3": null, "spin_magnetisation_T": 0.37, "orbital_moments_μB": {"spins along a": {"Ti": -0.009, "V": 0.002}}}, "structure": {"cell": {"a": 6.213}, "sites": [["Ti", "8c", 0.25, 0.25, 0.25], ["V", "4a", 0, 0, 0], ["Ir", "4b", 0.5, 0.5, 0.5]], "relaxed_in": "r²SCAN", "starting_structure": "a calculated one from the Materials Project"}, "ground_state": {"method": "r²SCAN", "program": "dft", "energy_above_hull_meV_per_atom": 0, "magnetic_order": "ferromagnetic"}, "notes_on_the_results": {"notes": ["Spin–orbit coupling is added to the collinear state by second variation. In r²SCAN the spin moments within atomic spheres are Ti −0.12, V 1.83, Ir 0.05 μB.", "The crystal and its order are cubic, so to second order in the coupling no direction is favoured. The fourth-order constant that is left isn't calculated. In a metal it is usually some hundredths of a MJ/m³, but can be much more where an atom has a large orbital moment."]}, "run_times": {"this_property": ["r²SCAN single point with force-theorem magnetic anisotropy (4 atoms, 9×9×9 k-mesh, spin-polarised): 12 s on 4 vCPUs (AMD EPYC)."]}}